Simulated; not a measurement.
{"fragment": "NbBr3", "formula": "NbBr3", "face": "NbSi₂(10-12)", "about": "Part of a network of reactions for the thermal atomic layer deposition of NbSi2 on itself. The slab was cut from the crystal at rev-vdW-DF2's lattice (a = 4.810, c = 6.607 Å), and is 7.6 Å thick, with its lowest 52% of atoms held and Si outermost. In rev-vdW-DF2 it had the lowest surface energy, by only 1 to 3%, of 24 endings of 6 low-index faces that aren't polar, each in its smallest cell, at chemical potentials midway between those of the film's equilibria with its two neighbouring solids. In rev-vdW-DF2's tests of this slab with Cl, CO and an adatom, a finer k-mesh than the energies' moved an energy of adsorption by up to 0.006 eV (0.5%), a wider cell (where the site was the same) by 0.01 eV (1.0%), and more held layers by 0.03 eV (2.5%), where the percentages are of those energies' mean size.", "method": "Plane-wave PAW DFT. rev-vdW-DF2 made the structures and vibrations, from starts that learned potentials proposed, and r²SCAN+rVV10, optB88-vdW and RPBE are single points on those structures. optB88-vdW is close kin to rev-vdW-DF2, so their agreement shows little, and RPBE has no dispersion, so it binds large fragments too weakly. A star marks what is adsorbed. Each fragment is alone in its cell on a clean face, where a film that grows is crowded and rough. Energies are electronic, with no zero-point energy unless they say so. The slab is Nb27Si60, with its lowest 45 atoms held, in a cell of 1.53 nm² by 25 Å, with a dipole correction. Its k-mesh is 2×2 shifted for structures and 3×3 shifted for energies, which are extrapolated from a Gaussian smearing of 0.2 eV. Each energy had a search for lower electronic states. rev-vdW-DF2's also tested for a magnet, and the other methods have spin only where it found one. Free molecules and solids were relaxed in rev-vdW-DF2 too, in cells and meshes of their own, and each method has one cutoff for them and the slab. Atoms count as bonded within 1.22 times the sum of their covalent radii plus 0.1 Å, and hollows of different stacking aren't told apart. Wavenumbers are with the slab held still, so by the reduced mass the stretch of a bond to one of its atoms is too low, by up to about half where that atom is much the lighter.", "search": "The learned potential PET-MAD relaxed 112 starts, which were made by docking it at random sites. It then tried 64 changes to the lowest. Another learned potential relaxed 144 more starts. DFT relaxed 5 of the proposed structures.", "known_errors": ["Against 9 binding energies of H, O and small molecules on Ru, Rh and Ir, derived from measurements, the mean absolute error was 0.33 eV (29% of the mean size) in rev-vdW-DF2, 0.49 (43%) in r²SCAN+rVV10, 0.33 (29%) in optB88-vdW and 0.29 (25%) in RPBE. In rev-vdW-DF2, all of them were too strong. RPBE's error is mostly that of NH₃ and two alkanes, which it binds too weakly or not at all. In rev-vdW-DF2, 7 differences between them of over 0.2 eV (0.61 on average) were 25% off, and 100% had the right sign. So rev-vdW-DF2 missed our pass mark (0.2 eV and 25%, with differences under 50% off and 85% right in sign). Trends between faces are barely tested. No measured case had a halogen, a precursor or a large ligand, or was on Mo or a compound.", "In all 26 whole reactions that were checked against tabulated enthalpies (of metal halides, carbonyls and RuO₄), all four methods put the way from the gaseous precursor to the film too far uphill, by a mean 1.6 to 1.9 eV a molecule (47% to 57% of the mean size). Their spread doesn't show this error, and how it's shared among the steps is unknown.", "A random 75 early fragments were searched again, about three times as hard and from another seed. In rev-vdW-DF2 that found a state over 0.1 eV lower (3% of a mean formation energy) in 6 of them, by at most 0.8 eV. The larger ones among them had had about 50 to 65 starts on PET-MAD, where later ones have 112."], "first_starts_that_became_something_else_on_PET-MAD": {"NbBr2* + Br*": 16}, "adsorption_energy_eV": {"reaction": "NbBr3(g) → NbBr3*", "unpaired_electrons_in_the_gas": 2, "rev-vdW-DF2": -4.63, "r²SCAN+rVV10": -4.65, "optB88-vdW": -4.5, "RPBE": -3.11, "range": "1.54 eV, 36% of their mean size (0.15 eV without RPBE)", "signs": "agree"}, "formation_energy_eV": {"reaction": "Nb(solid) + 3 HBr(g) → NbBr3* + 1.5 H2(g)", "rev-vdW-DF2": -4.96, "r²SCAN+rVV10": -5.43, "optB88-vdW": -5.11, "RPBE": -3.86, "range": "1.57 eV, 32% of their mean size (0.47 eV without RPBE)", "signs": "agree"}, "desorption": {"about": "Whole, by detailed balance with an ideal gas, assuming that every collision sticks with no barrier, on 15 sites a nm². It may react sooner. The adsorbate's atoms vibrate harmonically on a rigid slab, with imaginary modes and those under 50 cm⁻¹ raised to that, which understates the entropy of what is loosely bound.", "°C": [200, 300, 400], "rev-vdW-DF2_zero_point_change_on_adsorbing_eV": 0.03, "free_energy_of_adsorption_at_10_Pa_eV": {"rev-vdW-DF2": [-3.1, -2.79, -2.49], "r²SCAN+rVV10": [-3.12, -2.81, -2.51], "optB88-vdW": [-2.96, -2.66, -2.36], "RPBE": [-1.58, -1.27, -0.97]}, "log10_rate_constant_per_s": {"rev-vdW-DF2": [-29.3, -20.9, -15.1], "r²SCAN+rVV10": [-29.5, -21.1, -15.2], "optB88-vdW": [-27.9, -19.8, -14.1], "RPBE": [-13.2, -7.6, -3.7], "range": [16.3, 13.5, 11.5], "range_without_RPBE": [1.6, 1.3, 1.1]}}, "in_rev-vdW-DF2": {"bonded": "Nb to 2 Nb and 4 Si; Br to 1 Nb (×2)", "bonds_to_the_slab_Å": {"Nb1–Si(s)": [2.59, 2.61, 2.64, 2.87], "Nb1–Nb(s)": [2.98, 3.45], "Br2–Nb(s)": [2.72], "Br3–Nb(s)": [2.75]}, "own_bonds_Å": {"Nb1–Br2": 2.64, "Nb1–Br3": 2.67, "Nb1–Br4": 2.54}, "bader_charge_e": -0.28, "bader_charges_e": {"Nb1": 1.24, "Br2": -0.51, "Br3": -0.51, "Br4": -0.5}, "work_function_eV": {"clean": 4.98, "with_it": 5.24}, "d_band_centre_of_the_bonded_atoms_when_clean_eV": 0.64, "largest_move_of_a_slab_atom_Å": 0.9, "wavenumbers_cm-1": "35 39 49 56 93 109 128 136 145 193 214 258", "poses_and_their_eV_above_it_on_the_structures_mesh": [["Nb to 2 Nb and 4 Si; Br to 1 Nb (×2)", 0.0], ["Nb to 2 Nb and 5 Si; Br to 1 Nb (×2)", 0.17]], "structure_Å": "Nb1 0.00 0.00 1.07; Br2 -1.90 -1.64 1.89; Br3 0.34 2.44 2.08; Br4 1.38 -0.82 3.03; Si(s) -0.30 -0.20 -1.52; Nb(s) 0.48 2.38 -0.67; Nb(s) -2.74 -1.20 -0.66; Si(s) 1.53 -1.79 -0.57; Si(s) 2.31 0.57 -0.08; Si(s) -1.99 1.26 0.00"}, "doubts": ["Some of these results are doubtful; see the notes after them."], "notes_on_the_results": {"doubts": ["It moves distant atoms of the slab by up to 0.9 Å, so its energy may include a change of the face itself."]}, "run_times": ["a search for a fragment's poses with the learned potential PET-MAD (91 atoms): 614 s on 16 vCPUs (Intel Xeon).", "relaxations with a learned potential, and not DFT (91 atoms): 20 s on one shared H100.", "rev-vdW-DF2 relaxation of a slab, 6 runs (87 to 91 atoms): 33 to 289 s each on 16 vCPUs (AMD EPYC, Intel Xeon).", "rev-vdW-DF2 single point on a slab, with a search for lower electronic states, 3 runs (87 to 91 atoms): 16 to 282 s each on 16 vCPUs (AMD EPYC, Intel Xeon).", "r²SCAN+rVV10 single point on a slab, with a search for lower electronic states, 2 runs (87 to 91 atoms): 89 to 140 s each on 16 vCPUs (AMD EPYC).", "optB88-vdW single point on a slab, with a search for lower electronic states, 2 runs (87 to 91 atoms): 48 to 75 s each on 16 vCPUs (AMD EPYC).", "RPBE single point on a slab, with a search for lower electronic states, 2 runs (87 to 91 atoms): 24 to 33 s each on 16 vCPUs (AMD EPYC).", "rev-vdW-DF2 force constants of an adsorbate by finite differences in the DFT code (91 atoms): 260 s on 16 vCPUs (AMD EPYC)."]}